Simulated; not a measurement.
{"property": "hyperfine couplings of a paramagnetic defect, as ESR and ENDOR would see them", "host": "monoclinic HfO₂", "formula": "HfO2", "defect": "an interstitial C", "symbol": "C_i", "charge": -1, "spin_S": "1/2", "method": "Every coupling is calculated by DFT, and not measured, in the plane-wave PAW program VASP 6.6.1 (a patched build), with the tensors as in Szász, Hornos, Marsman and Gali (Phys. Rev. B 88, 075202). Each is under its method's name: the screened hybrid HSE06; DD-PBE0, an unscreened hybrid with a share of 1/ε∞ = 0.22 of exact exchange (with ε∞ from r²SCAN in our DFT code); the meta-GGA r²SCAN; or the GGA PBEsol. With less exact exchange a trapped carrier tends to spread further. The cell has 144 sites, on r²SCAN's lattice from our DFT code, with the Γ point alone, a cutoff of 400 eV and the PAW files C, Hf_sv and O. The starting structure and the spin came from an earlier search over sites, shapes and spins, in r²SCAN and HSE06 in our DFT code. HSE06 relaxed it at that spin, aiming at forces under 0.05 eV/Å. Each method was then made self-consistent at that one structure and spin, from HSE06's orbitals. The contact term includes VASP's perturbative term for the core's polarisation at C and O, which VASP finds with a GGA's potential in every method. It leaves out the frozen core's polarisation at Hf. No quadrupole coupling is given for Hf, as the field gradient there depends too much on the PAW file or on spin–orbit coupling. The calculation is scalar-relativistic, with no spin–orbit coupling, and so has no g shift and no orbital term. It has no vibrations either. Nuclear spins, moments and abundances are from EasySpin's table, after Stone (IAEA INDC(NDS)-0658 and 0650).", "lab_check": "For nuclei other than transition-metal guests' own, the method passed its check against 73 measured couplings of 45 centres: HSE06's median error in a coupling's size was 7%, with 65 within 30%. DD-PBE0's was 7%, r²SCAN's 10% and PBEsol's 19%. HSE06's median error in 16 measured quadrupole couplings' sizes was 8%, and 58 of 71 centres had the point group of their source's model. Signs weren't checked, and many of the measured values were read from abstracts or from others' tables. Another 8 measured centres have no finished calculation.", "known_error": "In tests in HSE06 on a few centres, the largest coupling of the atom with the most spin changed by up to 7% in a cell twice as large (5 centres, in SiC, AlN, Si₃N₄ and HfO₂), by up to 3% with a higher cutoff and finer grids (9 centres), and by under 1% when relaxed further (10). In the first two of those tests, weaker couplings changed by up to 11% and 6%. All of those were at the Γ point. For five more centres in smaller cells of InGaZnO₄, In₂O₃ and ZnO, three of them at a mean-value point, the higher cutoff and finer grids changed none by over 4%. In narrower gaps the spin reaches further, and the errors are larger: for Se⁺ in Si, in PBEsol, 512 sites on a mesh changed the nearest Si's coupling by about 20%, and a weaker one by over a factor of two. Each PAW file was tested on a few small radicals or free ions, against all-electron X2C in PySCF in the same functional, with the coupling's operator by our own code. Each isotope below has VASP's error in a for the worst test with s-like spin, and for the worst with pure p or d spin, whose a comes from polarisation alone, where there was such a test. Those errors are percentages of the all-electron HSE06 value, and a positive one lies on the side away from zero. With p or d spin, much of r²SCAN's and PBEsol's difference from HSE06 in a is this error in the core's treatment, so b and the atoms' spins compare the functionals more fairly. The field gradients weren't tested in that way. Quadrupole couplings of B, Zn, Ga, Ge and In may be somewhat off. Searching 47 defects again, with three times the random moves, found a state that was over 0.1 eV lower at 5 of their 154 stable charges (3%), all in oxides.", "definitions": "Couplings are for H = S·A·I, with the state's whole spin S, and include the sign of the isotope's magnetic moment. The isotropic part a is the contact term. The axial part b is half of the dipolar principal value of largest size, so an axial tensor has a + 2b along its axis and a − b across it. At g = 2, 28.0 MHz splits a line by 1 mT. Vzz is the electric field gradient's principal value of largest size, and η is |Vxx − Vyy|/|Vzz|. In the methods other than HSE06, b and Vzz are from the principal values whose axes lie nearest to HSE06's. An atom's spin is the net spin, in electrons, of all the space that is nearer to it than to any other atom, so a vacancy's is shared among its neighbours. The parts by angular momentum are those within its PAW sphere, which misses much of a diffuse orbital and can take in some of a neighbour's. Places are in Å from the defect's middle. They and the axes are in the Cartesian frame of the primitive cell below. A small v is a vacancy.", "notes": ["In the search this charge was never the lowest, at any Fermi level in the gap, so it would be seen only out of equilibrium, as after light or irradiation."], "structure_in_HSE06": {"in_words": "One C lies 0.83 Å from a 3-fold site of O, with 1 O at 1.43 Å and 3 Hf at 2.17 to 2.51 Å.", "atoms_as_element_x_y_z_spin": ["C 0.00 0.00 0.00 0.60", "O 0.64 0.99 -0.81 0.14", "Hf 2.06 -0.62 -0.27 0.02", "Hf -0.86 2.04 0.22 -0.01", "Hf -0.38 -0.19 -2.48 0.07", "O -1.94 0.95 -1.52 0.02", "O -0.14 1.51 2.17 0.04", "O 1.09 -2.39 0.34 0.00", "O -1.48 -1.80 -1.32 0.05", "O -1.88 -1.66 1.32 0.00", "O 1.35 -1.23 -2.18 0.01", "O -2.48 0.91 1.16 0.00", "Hf -1.19 -0.15 2.68 0.00"]}, "spin_on_all_atoms_by_element": {"HSE06": {"C": 0.6, "Hf": 0.1, "O": 0.3}, "DD-PBE0": {"C": 0.59, "Hf": 0.1, "O": 0.3}, "r²SCAN": {"C": 0.59, "Hf": 0.1, "O": 0.31}, "PBEsol": {"C": 0.54, "Hf": 0.13, "O": 0.34}}, "isotopes": {"¹³C": {"I": "1/2", "γ/2π_MHz/T": 10.708, "natural_abundance_percent": 1.07, "tests_on_radicals": {"with s-like spin": {"all_electron_a_in_HSE06_MHz": 288, "VASP's_error_percent": {"HSE06": 1, "r²SCAN": 9, "PBEsol": 5}}, "with pure p spin": {"all_electron_a_in_HSE06_MHz": 83.2, "VASP's_error_percent": {"HSE06": 5, "r²SCAN": 40, "PBEsol": 19}}, "VASP's_error_in_b_in_HSE06_percent": 3}}, "¹⁷O": {"I": "5/2", "γ/2π_MHz/T": -5.774, "Q_barn": -0.0256, "natural_abundance_percent": 0.038, "tests_on_radicals": {"with s-like spin": {"all_electron_a_in_HSE06_MHz": -275, "VASP's_error_percent": {"HSE06": 3, "r²SCAN": 15, "PBEsol": 6}}, "with pure p spin": {"all_electron_a_in_HSE06_MHz": -58.8, "VASP's_error_percent": {"HSE06": 5, "r²SCAN": 69, "PBEsol": 19}}, "VASP's_error_in_b_in_HSE06_percent": 2}}, "¹⁷⁷Hf": {"I": "7/2", "γ/2π_MHz/T": 1.728, "Q_barn": 3.37, "natural_abundance_percent": 18.6, "tests_on_radicals": {"with pure d spin": "none", "with s-like spin": {"all_electron_a_in_HSE06_MHz": 511, "VASP's_error_percent": {"HSE06": 10, "r²SCAN": 10, "PBEsol": 12}}, "VASP's_error_in_b_in_HSE06_percent": -7}}}, "about_the_shells": "No symmetry was imposed on the runs. The approximate point group has those of the crystal's operations that keep the nearby atoms within 0.07 Å (0.2 Å in a flexible network, if its bonds match), and the main spins and their couplings within 15%, in HSE06 or on a mesh if one was run. Spins and tensors are averaged over it, since the supercell and its k-point often have less symmetry than the defect. Where they split like nuclei by more than that, the group found is too low. A shell is the nuclei of one element that lie about as far from the defect's middle and whose principal values match within about 5% of the largest, by symmetry or by chance. Its values are their mean, and its place, neighbours and axis are those of one of them. Only the defect's own atoms, those with the most spin and the most strongly coupled are given, and none that lies nearly as close to the defect's image in the next cell. The values are for one frozen structure, whose spin can be gathered on fewer atoms than ESR finds. A real centre that hops or tunnels between like distortions shows their average, and one on another of the host's sites may differ.", "approximate_point_group": "C1", "shells": [{"nucleus": "¹³C", "count": 1, "role": "the defect's own and the one with the most spin in HSE06", "place_Å": "0.00 0.00 0.00", "neighbours": "1 O at 1.43 Å and 3 Hf at 2.17 to 2.51 Å", "spin_on_each_atom": {"HSE06": 0.596, "DD-PBE0": 0.592, "r²SCAN": 0.59, "PBEsol": 0.535}, "spin_in_its_sphere_in_HSE06": {"s": 0.016, "p": 0.3}, "isotropic_a_MHz": {"HSE06": 42.1, "DD-PBE0": 40.5, "r²SCAN": 98.6, "PBEsol": 36.6}, "core's_part_of_a_in_HSE06_MHz": -63.8, "axial_b_MHz": {"HSE06": 56.4, "DD-PBE0": 56.1, "r²SCAN": 58.5, "PBEsol": 49.8}, "principal_values_in_HSE06_MHz": [155, -17.3, -11.3], "axis_of_b_in_HSE06": "0.47 0.37 0.80"}, {"nucleus": "¹⁷O", "count": 1, "place_Å": "0.64 0.99 -0.81", "from_the_nearest_atom_with_the_most_spin_Å": 1.43, "neighbours": "1 C at 1.43 Å and 3 Hf at 2.10 to 2.28 Å", "spin_on_each_atom": {"HSE06": 0.138, "DD-PBE0": 0.138, "r²SCAN": 0.137, "PBEsol": 0.139}, "spin_in_its_sphere_in_HSE06": {"s": 0.003, "p": 0.107}, "isotropic_a_MHz": {"HSE06": -16.0, "DD-PBE0": -14.8, "r²SCAN": -27.6, "PBEsol": -6.88}, "core's_part_of_a_in_HSE06_MHz": 20.0, "axial_b_MHz": {"HSE06": -24.4, "DD-PBE0": -24.4, "r²SCAN": -23.0, "PBEsol": -23.6}, "principal_values_in_HSE06_MHz": [-64.8, 9.04, 7.79], "axis_of_b_in_HSE06": "0.47 0.46 0.75", "quadrupole_coupling_eQVzz/h_MHz": {"HSE06": -4.94, "DD-PBE0": -4.93, "r²SCAN": -5.06, "PBEsol": -4.52}, "η_in_HSE06": 0.15}, {"nucleus": "¹⁷O", "count": 1, "place_Å": "-1.48 -1.80 -1.32", "from_the_nearest_atom_with_the_most_spin_Å": 2.68, "neighbours": "4 Hf at 2.15 to 2.27 Å", "spin_on_each_atom": {"HSE06": 0.049, "DD-PBE0": 0.049, "r²SCAN": 0.05, "PBEsol": 0.053}, "spin_in_its_sphere_in_HSE06": {"s": 0.003, "p": 0.032}, "isotropic_a_MHz": {"HSE06": -27.3, "DD-PBE0": -26.8, "r²SCAN": -29.5, "PBEsol": -22.9}, "core's_part_of_a_in_HSE06_MHz": 5.26, "axial_b_MHz": {"HSE06": -6.88, "DD-PBE0": -6.93, "r²SCAN": -7.23, "PBEsol": -7.33}, "principal_values_in_HSE06_MHz": [-41.1, -20.4, -20.4], "axis_of_b_in_HSE06": "0.56 0.70 0.45", "quadrupole_coupling_eQVzz/h_MHz": {"HSE06": 0.85, "DD-PBE0": 0.84, "r²SCAN": 0.84, "PBEsol": 0.74}, "η_in_HSE06": 0.85}, {"nucleus": "¹⁷O", "count": 1, "place_Å": "-0.14 1.51 2.17", "from_the_nearest_atom_with_the_most_spin_Å": 2.65, "neighbours": "3 Hf at 2.03 to 2.15 Å", "spin_on_each_atom": {"HSE06": 0.037, "DD-PBE0": 0.038, "r²SCAN": 0.038, "PBEsol": 0.041}, "spin_in_its_sphere_in_HSE06": {"s": 0.002, "p": 0.028}, "isotropic_a_MHz": {"HSE06": -14.4, "DD-PBE0": -14.1, "r²SCAN": -16.0, "PBEsol": -11.4}, "core's_part_of_a_in_HSE06_MHz": 4.72, "axial_b_MHz": {"HSE06": -5.93, "DD-PBE0": -5.95, "r²SCAN": -6.2, "PBEsol": -6.19}, "principal_values_in_HSE06_MHz": [-26.3, -8.57, -8.44], "axis_of_b_in_HSE06": "-0.22 0.60 0.77", "quadrupole_coupling_eQVzz/h_MHz": {"HSE06": 1.1, "DD-PBE0": 1.06, "r²SCAN": 0.91, "PBEsol": 0.76}, "η_in_HSE06": 0.64}, {"nucleus": "¹⁷⁷Hf", "count": 1, "place_Å": "-0.38 -0.19 -2.48", "from_the_nearest_atom_with_the_most_spin_Å": 2.51, "neighbours": "7 O at 2.04 to 2.28 Å and 1 C at 2.51 Å", "spin_on_each_atom": {"HSE06": 0.072, "DD-PBE0": 0.072, "r²SCAN": 0.072, "PBEsol": 0.08}, "spin_in_its_sphere_in_HSE06": {"p": 0.001, "d": 0.062}, "isotropic_a_MHz": {"HSE06": -14.2, "DD-PBE0": -13.5, "r²SCAN": -18.1, "PBEsol": -8.85}, "axial_b_MHz": {"HSE06": 2.81, "DD-PBE0": 2.84, "r²SCAN": 2.56, "PBEsol": 2.73}, "principal_values_in_HSE06_MHz": [-17.7, -16.3, -8.55], "axis_of_b_in_HSE06": "-0.11 -0.53 0.84"}, {"nucleus": "¹⁷⁷Hf", "count": 1, "place_Å": "-2.59 -2.78 -2.91", "from_the_nearest_atom_with_the_most_spin_Å": 4.79, "neighbours": "7 O at 2.05 to 2.24 Å", "spin_on_each_atom": {"HSE06": 0.004, "DD-PBE0": 0.004, "r²SCAN": 0.005, "PBEsol": 0.005}, "spin_in_its_sphere_in_HSE06": {"d": 0.003}, "isotropic_a_MHz": {"HSE06": 10.2, "DD-PBE0": 10.4, "r²SCAN": 10.5, "PBEsol": 11.8}, "axial_b_MHz": {"HSE06": 0.86, "DD-PBE0": 0.88, "r²SCAN": 0.88, "PBEsol": 1.08}, "principal_values_in_HSE06_MHz": [11.9, 9.41, 9.16], "axis_of_b_in_HSE06": "0.57 0.47 0.68"}, {"nucleus": "¹⁷⁷Hf", "count": 1, "place_Å": "2.06 -0.62 -0.27", "from_the_nearest_atom_with_the_most_spin_Å": 2.17, "neighbours": "7 O at 2.11 to 2.31 Å and 1 C at 2.17 Å", "spin_on_each_atom": {"HSE06": 0.021, "DD-PBE0": 0.022, "r²SCAN": 0.021, "PBEsol": 0.028}, "spin_in_its_sphere_in_HSE06": {"p": 0.001, "d": 0.013}, "isotropic_a_MHz": {"HSE06": 6.16, "DD-PBE0": 6.31, "r²SCAN": 3.83, "PBEsol": 8.22}, "axial_b_MHz": {"HSE06": 2.47, "DD-PBE0": 2.49, "r²SCAN": 2.43, "PBEsol": 2.66}, "principal_values_in_HSE06_MHz": [11.1, 3.99, 3.38], "axis_of_b_in_HSE06": "-0.57 0.17 0.81"}, {"nucleus": "¹⁷O", "count": 1, "place_Å": "-1.94 0.95 -1.52", "from_the_nearest_atom_with_the_most_spin_Å": 2.64, "neighbours": "4 Hf at 2.12 to 2.32 Å", "spin_on_each_atom": {"HSE06": 0.018, "DD-PBE0": 0.019, "r²SCAN": 0.019, "PBEsol": 0.02}, "spin_in_its_sphere_in_HSE06": {"s": 0.001, "p": 0.011}, "isotropic_a_MHz": {"HSE06": -5.02, "DD-PBE0": -4.89, "r²SCAN": -6.09, "PBEsol": -3.58}, "core's_part_of_a_in_HSE06_MHz": 1.84, "axial_b_MHz": {"HSE06": -2.73, "DD-PBE0": -2.74, "r²SCAN": -2.88, "PBEsol": -2.83}, "principal_values_in_HSE06_MHz": [-10.5, -2.38, -2.21], "axis_of_b_in_HSE06": "0.47 -0.46 0.76", "quadrupole_coupling_eQVzz/h_MHz": {"HSE06": 0.52, "DD-PBE0": 0.51, "r²SCAN": 0.52, "PBEsol": 0.42}, "η_in_HSE06": 0.96}], "agreement_between_methods": {"about": "Each is against HSE06. The overlap is 1 − Σ|s − s′|/Σ(|s| + |s′|) over all atoms, and is 1 where their spins are the same. The counts and the mean are over the shells above that have a principal value of 5 MHz or more in HSE06, and the mean is of the changes' sizes, in the principal value whose axis lies nearest to that of HSE06's largest. DD-PBE0 has nearly HSE06's share of exact exchange in this host, so their agreement is little test.", "DD-PBE0": {"overlap_of_the_atoms'_spins": 1.0, "shells_with_the_same_sign_of_a": "8 of 8", "same_strongest_shell": true, "mean_change_in_the_largest_principal_value_percent": 2}, "r²SCAN": {"overlap_of_the_atoms'_spins": 0.99, "shells_with_the_same_sign_of_a": "8 of 8", "same_strongest_shell": true, "mean_change_in_the_largest_principal_value_percent": 16}, "PBEsol": {"overlap_of_the_atoms'_spins": 0.94, "shells_with_the_same_sign_of_a": "8 of 8", "same_strongest_shell": true, "mean_change_in_the_largest_principal_value_percent": 16}}, "host_crystal": {"space_group": "P2_1/c", "primitive_cell_Å": ["5.1136 0.0000 -0.0068", "0.0000 5.1816 0.0000", "-0.8647 0.0000 5.2237"], "supercell_matrix": [[-1, 2, -1], [1, 2, 1], [2, -1, -1]], "nearest_image_Å": 12.4}, "run_times": ["a rough start in PBEsol or PBEsol+U, an HSE06 relaxation, and the couplings in HSE06 and then in the three other methods, in VASP (145 atoms): 9,482 s on 16 vCPUs (AMD EPYC)."]}